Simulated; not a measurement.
{"formula": "NbSeS", "space_group": "P-6m2", "property": "electric field gradients and quadrupole couplings", "method": {"name": "r²SCAN+rVV10", "program": "dft", "known_error": "In our tests on 74 crystals, none a known magnet or with a U, 83 quadrupole couplings lay typically 10% from the measured ones, but small ones can be far off, and in four salts with nearly degenerate d orbitals Fe's Mössbauer splittings were mostly 1.6 to 3 times too large."}, "notes": ["The gradients are for atoms at rest. Vzz is the tensor's principal value of largest size. A coupling is the size of eQVzz/h, for the isotope's tabulated quadrupole moment Q (Stone, IAEA, INDC(NDS)-0833, 2021). A site's number counts its element's sites in the structure's order.", "The gradients are those of the magnetic state, whose order, uneven filling of the orbitals or slight distortion can give a site a gradient or an asymmetry that the structure's symmetry forbids. Where it makes a site's atoms differ, the largest is given. An NQR line leaves out the hyperfine field of that order, which would split it.", "The remaining notes are on the crystal's structure and ground state.", "r²SCAN+rVV10 can give a metal moments that are too large, or that the real one lacks, and can choose the wrong order."], "caution": "Some of these results are doubtful; see the notes after them.", "structure": {"cell": {"a": 3.408, "c": 12.448}, "sites": [["Nb", "1a", 0, 0, 0], ["Nb", "1b", 0, 0, 0.5], ["Se", "2h", "1/3", "2/3", 0.1356], ["S", "2i", "2/3", "1/3", 0.3766]], "relaxed_in": "r²SCAN+rVV10", "starting_structure": "a calculated one from the Open Quantum Materials Database"}, "values": {"sites": {"Nb1": {"Vzz_1e21_V_per_m2": -7.81, "asymmetry": 0.0, "Vzz_axis": "along c", "isotope": "93Nb", "quadrupole_coupling_size_MHz": 60.4, "highest_NQR_line_MHz": 10.1}, "Nb2": {"Vzz_1e21_V_per_m2": -7.1, "asymmetry": 0.0, "Vzz_axis": "along c", "isotope": "93Nb", "quadrupole_coupling_size_MHz": 55.0, "highest_NQR_line_MHz": 9.16}, "Se": {"Vzz_1e21_V_per_m2": -5.09, "asymmetry": 0.0}, "S": {"Vzz_1e21_V_per_m2": -3.62, "asymmetry": 0.0, "isotope": "33S", "quadrupole_coupling_size_MHz": 6.07, "highest_NQR_line_MHz": 3.04}}}, "ground_state": {"method": "r²SCAN+rVV10", "program": "dft", "energy_above_hull_meV_per_atom": 19, "magnetic_order": "ferromagnetic", "kind_of_order_is_decided_in_this_method": false}, "notes_on_the_results": {"notes": ["By Löwdin's projections, Nb1's d orbitals hold 4.10 electrons, and dxy + dx²−y² − (dxz + dyz)/2 − dz² is −0.01, with z along the axis of Vzz; Nb2's d orbitals hold 3.97 electrons, and dxy + dx²−y² − (dxz + dyz)/2 − dz² is +0.03, with z along the axis of Vzz. These counts move charge from anions to cations, so they compare only between sites with like neighbours, and to about 0.03 electron. A positive imbalance makes Vzz more positive, but uneven p orbitals, which aren't counted, often outweigh it.", "At Se and S, a coarser mesh of k-points may change the gradient by up to a quarter, or by 0.04 × 10²¹ V/m² where it is small.", "The remaining notes are on the crystal's structure and ground state.", "Another structure of this formula, one from the Materials Project in space group P-3m1, lies 7 meV per atom below the crystal.", "The magnetic order is undecided, since the lowest states are too close to rank with confidence."]}, "run_times": {"this_property": ["r²SCAN+rVV10 single point with electric field gradients, 2 runs (6 atoms, spin-polarised): 52 s (1,805 k-points) and 1.7 min (4,032 k-points) on 16 vCPUs (Intel Xeon).", "r²SCAN+rVV10 single point (6 atoms, 1,024 k-points, spin-polarised): 2.4 min on 4 vCPUs (Intel Xeon).", "Together these used 50 vCPU-minutes."]}}